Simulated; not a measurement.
{"formula": "Mg2CoH5", "space_group": "P4/nmm", "property": "Seebeck coefficient against doping and temperature", "of": {"carriers": "electrons"}, "method": {"name": "Boltzmann equation at a constant relaxation time, on HSE06's bands with spin–orbit coupling, as our own script fitted them to its levels and r²SCAN's", "program": "The DFT code and BoltzTraP2 26.3.1", "known_error": "In our tests on 16 doped crystals with gaps under 1 eV in r²SCAN, it missed 66 measured coefficients by 20 μV/K in the median, and nine in ten by under 70."}, "notes": ["BoltzTraP2 interpolated the bands from 129 k-points that symmetry leaves distinct, and misses further points near the edges by about 1 meV.", "Each mass is that of one parabolic band with as many electrons and the same conductivity or Seebeck coefficient.", "The values without an axis are for grains of all orientations side by side.", "While one sign of carrier conducts, the coefficient depends on how the relaxation time changes with energy, and not on its length. The second set of values has scattering in proportion to the density of states, which in doped crystals missed measurements by more, nearly always falling short, and sometimes had the wrong sign.", "The highest power factor is sought among the dopings of 10¹⁷ to 10²¹ per cm³ that give the coefficient the carriers' own sign, and leave the Fermi level within 0.5 eV of the gap.", "Doping only moves the Fermi level in the static crystal's bands, which is crude at 10²¹ per cm³. Phonon drag and polarons are left out, and whether the crystal can be so doped or so heated isn't calculated."], "caution": "The crystal's structure or ground state is in some doubt; see the notes after the results.", "values": {"net_doping_per_cm3": [1e+18, 1e+19, 1e+20, 1e+21], "seebeck_coefficient_microvolt_per_K": {"300 K": [-517, -321, -141, -37], "600 K": [-608, -410, -219, -74], "900 K": [-660, -464, -270, -106]}, "seebeck_coefficient_with_scattering_by_density_of_states_microvolt_per_K": {"300 K": [-468, -274, -105, -20], "600 K": [-559, -362, -175, -44], "900 K": [-610, -414, -221, -67]}, "seebeck_coefficient_by_axis_microvolt_per_K": {"a": {"300 K": [-519, -323, -143, -40], "600 K": [-611, -414, -223, -78], "900 K": [-665, -469, -275, -112]}, "c": {"300 K": [-515, -319, -140, -34], "600 K": [-604, -406, -215, -67], "900 K": [-653, -457, -262, -97]}}, "conductivity_over_relaxation_time_1e18_per_ohm_m_s": {"300 K": [0.04, 0.4, 3.9, 36], "600 K": [0.038, 0.38, 3.8, 35], "900 K": [0.037, 0.37, 3.7, 35]}, "conductivity_over_relaxation_time_by_axis_1e18_per_ohm_m_s": {"a": {"300 K": [0.033, 0.33, 3.3, 32], "600 K": [0.033, 0.33, 3.3, 32], "900 K": [0.033, 0.33, 3.3, 32]}, "c": {"300 K": [0.052, 0.52, 5.1, 42], "600 K": [0.049, 0.49, 4.8, 41], "900 K": [0.047, 0.46, 4.6, 40]}}, "undoped_seebeck_coefficient_microvolt_per_K": {"900 K": -344}, "undoped_seebeck_coefficient_with_scattering_by_density_of_states_microvolt_per_K": {"900 K": -527}, "undoped_seebeck_coefficient_by_axis_microvolt_per_K": {"a": {"900 K": -296}, "c": {"900 K": -419}}, "undoped_conductivity_over_relaxation_time_1e18_per_ohm_m_s": {"900 K": 0.0027}, "undoped_conductivity_over_relaxation_time_by_axis_1e18_per_ohm_m_s": {"a": {"900 K": 0.0024}, "c": {"900 K": 0.0031}}, "undoped_carriers_of_each_sign_per_cm3": {"900 K": 5e+16}, "fermi_level_above_the_conduction_band_bottom_eV": {"300 K": [-0.09, -0.03, 0.05, 0.28], "600 K": [-0.24, -0.12, 0.02, 0.28], "900 K": [-0.4, -0.22, -0.03, 0.26]}, "conductivity_mass_in_electron_masses": {"300 K": [0.71, 0.71, 0.72, 0.79], "600 K": [0.73, 0.73, 0.74, 0.8], "900 K": [0.76, 0.76, 0.76, 0.81]}, "seebeck_mass_in_electron_masses": {"300 K": [1.2, 1.2, 1.2, 1.2], "600 K": [1.2, 1.2, 1.2, 1.3], "900 K": [1.2, 1.2, 1.2, 1.3]}, "highest_power_factor_over_relaxation_time_1e10_W_per_m_K2_s": {"300 K": 7.8, "600 K": 22, "900 K": 40}, "doping_at_that_power_factor_per_cm3": {"300 K": 1e+20, "600 K": 3e+20, "900 K": 7e+20}, "seebeck_coefficient_at_that_power_factor_microvolt_per_K": {"300 K": -131, "600 K": -133, "900 K": -128}, "gap_of_these_bands_eV": 1.32}, "structure": {"origin_choice": 2, "cell": {"a": 4.415, "c": 6.542}, "sites": [["Mg", "2a", 0.75, 0.25, 0], ["Mg", "2b", 0.75, 0.25, 0.5], ["Co", "2c", 0.25, 0.25, 0.2422], ["H", "2c", 0.25, 0.25, 0.0062], ["H", "8j", 0.0092, 0.0092, 0.2704]], "relaxed_in": "r²SCAN", "starting_structure": "a calculated one from the Materials Project"}, "ground_state": {"method": "r²SCAN", "program": "dft", "energy_above_hull_meV_per_atom": 0, "magnetic_order": "none"}, "notes_on_the_results": {"notes": ["The bands are r²SCAN's, corrected by a fit to HSE06's own levels at 56 k-points. Near the edges the fit misses a point that is left out of it by about 2 meV, on average.", "The bands have a gap of 1.32 eV, against a gap of 0.39 eV in r²SCAN with spin–orbit coupling.", "Within 0.3 eV of their bottom, the conduction bands have minima at M (one valley, shared by 2 bands). Valleys with a barrier of under 15 meV between them count as one.", "The undoped values hang on the gap, and the coefficient above all on the assumption that electrons and holes have the same relaxation time. At 900 K they hold only for a perfect crystal, since a real one's defects can outnumber so few carriers. At 300 and 600 K the gap is too wide for the sums to give them.", "The remaining notes are on the crystal's structure and ground state.", "In r²SCAN, a gap as narrow as this crystal's is often half the real one, or less."]}, "run_times": {"this_property": ["r²SCAN+SOC single point with band energies, 4 runs (16 atoms, 150 k-points): from 6 s (bands at 10 k-points) to 14 s (bands at 103 k-points) on 16 vCPUs (AMD EPYC), summing to 36 s.", "Gaussian-process model of a hybrid's correction to the bands, 3 runs: 1 s each on 4 vCPUs (AMD EPYC), summing to 3 s.", "HSE06+SOC single point with band energies, 2 runs (16 atoms, 32 k-points, light settings): 40 s (bands at 26 k-points) and 43 s (bands at 20 k-points) on 16 vCPUs (AMD EPYC).", "BoltzTraP2, band interpolation and Boltzmann transport (16 atoms, 4 bands, 129 irreducible k-points): 5 s on 4 vCPUs (AMD EPYC).", "BoltzTraP2, band interpolation and search for valleys (16 atoms, 4 bands, 129 irreducible k-points): 3 s on 4 vCPUs (AMD EPYC).", "Together these used 32 vCPU-minutes."]}}